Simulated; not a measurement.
{"material": "amorphous SiO₂/largely crystalline HfO₂ with an oxide layer of 75% Y and 25% Sc", "family": "dipole layers between amorphous silica and largely crystalline hafnia", "design": {"dopant": "Y", "codopant": "Sc", "share": 25}, "added_cations_1e14_per_cm2": {"Sc": 1.81, "Y": 5.44}, "method": "Learned potentials made this structure. NEP89 quenched the two films, and PET-MAD relaxed them, and then, with every mass set to 25 u, melted the middle of the stack at 5000 K, held it at 3200 K for 4.5 ps, cooled it to 1400 K in 9 ps and then to 100 K, and relaxed it. r²SCAN at 500 eV (PAW, Γ point, dipole correction) then relaxed it for up to 12 steps, towards 0.12 eV/Å. Atoms tagged 0 stayed where the potentials put them, and those tagged 2 moved as one body. The undoped stacks' and crystalline oxides' values were calculated beforehand in the DFT code, with the same PAW files. A threshold shift is the vacuum step of a blank, which is the same stack with a layer of HfO₂, less this stack's.", "check_against_measurements": "This method missed its check: for six elements, differences between mean shifts were 0.32 V off, where 0.25 was allowed and predicting no change gives 0.44. That supports a large change's direction, and not its size. The other quantities are unchecked. Measured with Sc alone, in other stacks: −0.05 V for a whole film of its oxide, with fixed charge taken out (Adachi et al., ECS Transactions 11(4), 157, 2007). Measured with Y alone, in other stacks: −0.14 V for 0.1 nm of its oxide, and −0.22 V for 0.7 nm (Zheng et al., IEEE Transactions on Electron Devices, 2022).", "limits": "There is no silicon channel, gate metal or fixed charge, and the layer was put at the interface by hand. The potentials have no explicit long-range electrostatics. PET-MAD's energies favour large dipoles more than r²SCAN's do, so it probably exaggerates differences between layers. The slab's free faces can set its gap. The melt's height is fixed by an assumed volume for each oxide, which the added thickness mostly repeats.", "note": "This is one small glass. Its step scatters from glass to glass by 0.6 to 1.2 V, depending on the layer, so only the mean of many is a prediction. A state's shares are as the DFT code divides it among the atoms, and another division would give other shares.", "zero_of_the_shifts": "The blank only adds HfO₂ to HfO₂, which should shift nothing, yet its vacuum step lies 0.26 ± 0.05 V from that of the stack with no layer, for an unknown cause. So the zero of these shifts is unsure by about that much, and those from the blank were mostly more negative than the measured ones.", "threshold_shift_of_all_cells_V": {"mean": -0.371, "standard_error": 0.071, "cells": 128, "mean_from_the_stack_with_no_layer": -0.106}, "r2SCAN": {"vacuum_step_hafnia_less_silica_eV": -2.16, "slab_gap_eV": 3.495, "highest_filled_state_shares": {"Si": 0.03, "O": 0.95, "Hf": 0.01, "Sc": 0.01, "Y": 0.0}, "lowest_empty_state_shares": {"Si": 0.0, "O": 0.43, "Hf": 0.56, "Sc": 0.0, "Y": 0.01}, "threshold_shift_V": 0.533, "largest_force_left_eV_per_angstrom": 0.102, "dopants": {"Sc": {"effective_coordination_number": 4.36, "oxygen_bond_angstrom": 2.033, "share_of_its_oxygens_on_Si": 0.38, "share_of_its_oxygens_on_Hf": 0.5}, "Y": {"effective_coordination_number": 5.8, "oxygen_bond_angstrom": 2.278, "share_of_its_oxygens_on_Si": 0.21, "share_of_its_oxygens_on_Hf": 0.82}}, "Si_O_Si_bridges": 44, "oxygens_on_one_Si": 8, "O_O_bonds": 0}, "structure_from_the_learned_potentials": {"cell_angstrom": [10.5, 10.5, 29.0], "elements": "Si Si O O Si O O Si O Si Si Si O O O O Si Si O O O O Si O O O O O Si O Si O O O O O Si O Si O Si O O O O O O O O O Si O Si Si Si Si O Si O O O O O Si Si O O O O O O Si O O O O O O Hf O O O O O Hf O O Hf O Hf O O Hf O O O Hf Hf O Hf Hf O O Hf O O O O Hf Hf O Hf Hf Hf O O O O Hf O O O O O O O Hf O Hf Hf O O Hf O O O O Hf Hf Hf O Hf O O Sc O O O Y Y O O Y O O O O Y O O Y Y Sc O", "tags": "10011110111001011101001010100101101010011100011111101000111000010011101011221221211222222111112112122221121222212121111222111111212221212121112211111111111111111111", "positions_angstrom": [[4.972, 4.775, 13.964], [10.06, 7.42, 6.263], [2.42, 7.739, 7.401], [3.657, 8.188, 9.745], [0.72, 10.389, 13.787], [0.587, 3.468, 9.367], [6.145, 5.638, 10.104], [6.4, 3.985, 6.809], [5.562, 10.413, 10.587], [2.356, 1.608, 11.942], [8.215, 2.488, 11.521], [7.18, 6.887, 5.957], [9.618, 8.591, 7.315], [3.886, 1.22, 12.265], [2.889, 2.609, 8.325], [0.603, 9.392, 9.769], [0.565, 3.657, 10.965], [7.443, 4.796, 9.569], [6.654, 5.325, 5.867], [8.633, 5.648, 12.56], [2.307, 5.9, 5.606], [6.117, 7.909, 5.226], [4.864, 5.183, 11.009], [0.992, 3.598, 6.8], [4.071, 4.215, 9.987], [8.722, 7.001, 5.397], [0.384, 5.218, 11.293], [6.251, 1.048, 8.373], [8.091, 9.01, 7.68], [5.104, 4.353, 12.384], [3.432, 8.661, 8.252], [1.991, 0.793, 10.593], [1.431, 1.306, 13.291], [0.709, 1.144, 8.247], [7.457, 3.519, 10.548], [4.889, 4.062, 7.379], [9.473, 6.055, 11.269], [2.571, 5.163, 8.08], [4.986, 8.916, 5.851], [9.78, 7.633, 11.192], [1.527, 0.099, 9.195], [10.085, 0.418, 14.905], [0.806, 8.001, 5.359], [0.138, 6.085, 7.024], [6.625, 2.439, 6.228], [6.054, 0.142, 13.23], [7.861, 1.084, 10.768], [6.338, 5.484, 14.415], [9.828, 2.755, 11.537], [8.751, 5.687, 9.845], [3.42, 7.924, 11.313], [2.778, 10.134, 8.244], [0.451, 8.713, 11.253], [1.266, 2.675, 8.134], [3.678, 4.028, 8.446], [6.469, 0.862, 6.748], [4.031, 6.461, 11.533], [4.96, 10.458, 12.101], [7.766, 2.706, 13.09], [7.447, 4.266, 8.009], [7.717, 10.283, 6.692], [4.834, 8.659, 7.457], [3.55, 8.438, 5.164], [6.869, 0.305, 9.724], [1.484, 5.181, 6.854], [7.299, 7.582, 7.442], [1.951, 3.154, 11.667], [7.749, 9.537, 9.174], [4.551, 0.852, 15.626], [5.354, 0.035, 5.824], [4.132, 9.047, 12.239], [2.321, 7.546, 5.786], [5.292, 2.413, 17.71], [10.363, 0.687, 19.896], [3.687, 4.283, 23.784], [6.132, 7.777, 23.832], [10.418, 7.823, 19.847], [6.452, 6.025, 22.02], [7.569, 0.777, 22.3], [1.665, 7.292, 16.311], [3.731, 6.022, 21.824], [4.996, 5.443, 17.429], [2.651, 6.094, 18.318], [8.986, 9.525, 21.823], [7.57, 4.276, 22.306], [8.94, 7.777, 23.781], [3.686, 0.778, 23.775], [2.321, 7.774, 22.302], [6.127, 0.772, 23.825], [3.398, 6.143, 16.233], [7.857, 0.658, 20.093], [2.643, 4.284, 20.234], [9.176, 9.472, 19.727], [5.297, 4.24, 19.802], [8.934, 0.779, 23.776], [7.904, 9.421, 18.121], [9.074, 9.782, 16.353], [10.234, 6.025, 23.409], [9.874, 4.308, 19.877], [2.321, 4.276, 22.306], [4.986, 9.523, 23.404], [6.451, 2.527, 22.018], [1.206, 9.526, 22.022], [3.641, 2.478, 16.35], [5.301, 9.729, 18.022], [6.131, 4.272, 23.836], [7.404, 3.527, 15.914], [8.98, 2.53, 21.824], [4.983, 6.024, 23.412], [2.317, 0.777, 22.304], [3.73, 2.533, 21.825], [9.12, 6.214, 19.603], [7.572, 7.775, 22.305], [4.164, 2.536, 19.785], [1.202, 6.024, 22.015], [2.709, 0.699, 20.174], [4.76, 3.364, 14.831], [7.897, 7.786, 20.208], [9.286, 2.369, 19.667], [8.938, 4.283, 23.782], [3.734, 9.523, 21.819], [1.2, 2.526, 22.014], [2.665, 9.416, 18.067], [3.684, 5.667, 14.359], [5.23, 0.835, 19.912], [2.132, 4.079, 16.263], [1.41, 7.788, 18.446], [10.459, 2.516, 17.842], [10.233, 9.524, 23.411], [4.101, 5.859, 19.742], [0.882, 7.773, 23.832], [0.877, 0.777, 23.833], [4.983, 2.525, 23.411], [2.005, 1.275, 16.204], [0.881, 4.273, 23.832], [5.072, 7.609, 19.532], [3.69, 7.776, 23.774], [4.031, 9.522, 19.672], [10.232, 2.526, 23.409], [6.61, 4.113, 17.581], [4.515, 7.781, 16.246], [6.626, 0.722, 18.338], [6.457, 9.524, 22.012], [8.98, 6.027, 21.823], [8.062, 4.587, 14.105], [0.062, 9.768, 12.433], [1.742, 9.396, 14.467], [7.638, 5.789, 18.287], [6.234, 7.691, 17.703], [1.289, 4.292, 18.478], [8.896, 7.934, 15.817], [10.484, 9.499, 17.811], [0.393, 2.724, 15.565], [7.622, 2.718, 18.692], [1.842, 7.972, 11.629], [7.532, 0.632, 16.367], [2.583, 7.89, 20.166], [6.422, 1.655, 14.695], [9.905, 4.724, 15.163], [2.821, 2.575, 18.311], [1.423, 0.782, 18.367], [3.343, 9.604, 15.845], [10.297, 6.506, 15.938], [10.456, 6.173, 17.954]]}, "structure_after_r2SCAN": {"cell_angstrom": [10.5, 10.5, 29.0], "elements": "Si Si O O Si O O Si O Si Si Si O O O O Si Si O O O O Si O O O O O Si O Si O O O O O Si O Si O Si O O O O O O O O O Si O Si Si Si Si O Si O O O O O Si Si O O O O O O Si O O O O O O Hf O O O O O Hf O O Hf O Hf O O Hf O O O Hf Hf O Hf Hf O O Hf O O O O Hf Hf O Hf Hf Hf O O O O Hf O O O O O O O Hf O Hf Hf O O Hf O O O O Hf Hf Hf O Hf O O Sc O O O Y Y O O Y O O O O Y O O Y Y Sc O", "tags": "10011110111001011101001010100101101010011100011111101000111000010011101011221221211222222111112112122221121222212121111222111111212221212121112211111111111111111111", "positions_angstrom": [[5.102, 4.448, 13.827], [10.06, 7.42, 6.263], [2.42, 7.739, 7.401], [3.697, 8.129, 9.719], [0.815, 10.18, 13.65], [0.624, 3.472, 9.38], [6.229, 5.612, 10.079], [6.4, 3.985, 6.809], [5.52, 10.332, 10.479], [2.416, 1.517, 11.895], [8.278, 2.392, 11.438], [7.18, 6.887, 5.957], [9.618, 8.591, 7.315], [3.947, 1.132, 12.208], [2.889, 2.609, 8.325], [0.629, 9.306, 9.682], [0.618, 3.585, 10.98], [7.512, 4.758, 9.553], [6.654, 5.325, 5.867], [8.638, 5.534, 12.525], [2.307, 5.9, 5.606], [6.117, 7.909, 5.226], [4.954, 5.144, 10.967], [0.992, 3.598, 6.8], [4.092, 4.221, 9.971], [8.722, 7.001, 5.397], [0.426, 5.128, 11.376], [6.251, 1.048, 8.373], [8.091, 9.01, 7.68], [5.296, 4.2, 12.238], [3.432, 8.661, 8.252], [1.992, 0.721, 10.569], [1.515, 1.144, 13.25], [0.709, 1.144, 8.247], [7.543, 3.459, 10.499], [4.889, 4.062, 7.379], [9.514, 5.958, 11.265], [2.571, 5.163, 8.08], [4.986, 8.916, 5.851], [9.81, 7.533, 11.173], [1.51, 0.066, 9.164], [10.189, 0.157, 14.774], [0.806, 8.001, 5.359], [0.138, 6.085, 7.024], [6.625, 2.439, 6.228], [6.183, -0.04, 13.035], [7.871, 1.007, 10.711], [6.396, 5.192, 14.418], [9.897, 2.632, 11.499], [8.85, 5.6, 9.818], [3.457, 7.834, 11.275], [2.778, 10.134, 8.244], [0.491, 8.598, 11.146], [1.266, 2.675, 8.134], [3.678, 4.028, 8.446], [6.469, 0.862, 6.748], [4.147, 6.412, 11.552], [4.995, 10.353, 12.01], [7.828, 2.55, 13.001], [7.447, 4.266, 8.009], [7.717, 10.283, 6.692], [4.834, 8.659, 7.457], [3.55, 8.438, 5.164], [6.855, 0.255, 9.686], [1.484, 5.181, 6.854], [7.299, 7.582, 7.442], [2.006, 3.068, 11.675], [7.746, 9.494, 9.174], [4.729, 0.44, 15.407], [5.354, 0.035, 5.824], [4.122, 8.978, 12.223], [2.321, 7.546, 5.786], [5.478, 1.973, 17.461], [10.585, 0.231, 19.618], [3.958, 3.808, 23.49], [6.404, 7.303, 23.537], [10.652, 7.371, 19.575], [6.724, 5.551, 21.725], [7.84, 0.303, 22.005], [1.889, 6.913, 16.042], [4.003, 5.548, 21.529], [5.159, 5.056, 17.273], [2.818, 5.658, 18.061], [9.257, 9.05, 21.528], [7.841, 3.802, 22.011], [9.211, 7.303, 23.486], [3.957, 0.304, 23.48], [2.592, 7.3, 22.007], [6.399, 0.298, 23.53], [3.579, 5.746, 16.019], [8.089, 0.183, 19.803], [2.898, 3.824, 19.939], [9.406, 9.016, 19.437], [5.547, 3.776, 19.526], [9.205, 0.305, 23.482], [8.114, 8.947, 17.838], [9.252, 9.339, 16.112], [10.505, 5.55, 23.114], [10.088, 3.861, 19.587], [2.592, 3.802, 22.011], [5.257, 9.048, 23.109], [6.722, 2.053, 21.723], [1.477, 9.051, 21.727], [3.796, 2.054, 16.103], [5.521, 9.279, 17.745], [6.403, 3.798, 23.541], [7.584, 3.165, 15.752], [9.251, 2.056, 21.529], [5.254, 5.549, 23.117], [2.589, 0.303, 22.01], [4.002, 2.059, 21.531], [9.348, 5.77, 19.303], [7.844, 7.3, 22.011], [4.386, 2.076, 19.49], [1.473, 5.55, 21.72], [2.94, 0.238, 19.882], [4.92, 3.001, 14.625], [8.14, 7.331, 19.925], [9.506, 1.916, 19.371], [9.209, 3.808, 23.487], [4.005, 9.048, 21.525], [1.472, 2.051, 21.72], [2.887, 8.98, 17.772], [3.745, 5.256, 14.145], [5.454, 0.378, 19.65], [2.304, 3.677, 16.036], [1.624, 7.367, 18.17], [10.655, 2.074, 17.593], [10.504, 9.05, 23.116], [4.335, 5.407, 19.426], [1.154, 7.298, 23.537], [1.148, 0.303, 23.538], [5.254, 2.051, 23.116], [2.18, 0.858, 15.946], [1.152, 3.799, 23.537], [5.294, 7.165, 19.249], [3.961, 7.302, 23.479], [4.258, 9.069, 19.375], [10.503, 2.051, 23.114], [6.781, 3.703, 17.426], [4.694, 7.375, 15.978], [6.833, 0.272, 18.079], [6.728, 9.049, 21.717], [9.251, 5.553, 21.528], [8.155, 4.35, 14.023], [0.109, 9.695, 12.284], [1.794, 9.101, 14.254], [7.838, 5.371, 18.02], [6.427, 7.245, 17.39], [1.488, 3.854, 18.211], [9.114, 7.513, 15.51], [10.69, 9.05, 17.532], [0.544, 2.363, 15.316], [7.81, 2.274, 18.465], [1.869, 7.843, 11.541], [7.72, 0.208, 16.147], [2.816, 7.441, 19.875], [6.624, 1.34, 14.565], [10.061, 4.341, 14.938], [3.006, 2.13, 18.046], [1.627, 0.332, 18.078], [3.509, 9.192, 15.518], [10.538, 6.115, 15.631], [10.662, 5.752, 17.656]]}, "run_times": ["melt and quench of 2 cells with the learned potential PET-MAD, 64 runs (164 atoms): 2,374 to 6,176 s each on 4 vCPUs (AMD EPYC, Intel Xeon).", "r²SCAN relaxation, 128 runs (164 atoms): 116 to 1,543 s each on 16 vCPUs (AMD EPYC, Intel Xeon).", "HSE06 single point, 4 runs (164 atoms): 417 to 856 s each on 16 vCPUs (AMD EPYC, Intel Xeon)."]}